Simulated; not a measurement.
{"formula": "SrInIrO6", "space_group": "P-31c", "property": "electric field gradients and quadrupole couplings", "method": {"name": "r²SCAN", "program": "dft", "known_error": "These runs use the DFT code's usual PAW data, as the ground state did."}, "notes": ["The gradients are for atoms at rest. Vzz is the tensor's principal value of largest size. A coupling is the size of eQVzz/h, for the isotope's tabulated quadrupole moment Q (Stone, IAEA, INDC(NDS)-0833, 2021).", "Spin–orbit coupling is left out, which can move the gradients at and beside In and Ir. In our tests it moved some heavy elements' by next to nothing, and Bi's in Bi₂Se₃ by over half.", "The gradients are those of the magnetic state, whose order, uneven filling of the orbitals or slight distortion can give a site a gradient or an asymmetry that the structure's symmetry forbids. Where it makes a site's atoms differ, the largest is given. An NQR line leaves out the hyperfine field of that order, which would split it.", "The gradient at Ir depends on how its open d shell is filled, which spin–orbit coupling, left out here, can change. In our tests on four salts of Fe with nearly degenerate d orbitals, the splittings were mostly 1.6 to 3 times too large.", "The remaining notes are on the crystal's structure and ground state.", "Without a U, r²SCAN can turn an insulating oxide or halide with moments into a metal.", "The magnetic orders were compared without spin–orbit coupling, which is strong on Ir, and can change which is lowest.", "r²SCAN can give a metal moments that are too large, or that the real one lacks, and can choose the wrong order."], "caution": "Some of these results are doubtful; see the notes after them.", "values": {"sites": {"Sr": {"Vzz_1e21_V_per_m2": -0.93, "asymmetry": 0.0, "isotope": "87Sr", "quadrupole_coupling_size_MHz": 6.83, "highest_NQR_line_MHz": 1.14}, "In": {"Vzz_1e21_V_per_m2": 5.76, "asymmetry": 0.0, "isotope": "115In", "quadrupole_coupling_size_MHz": 108, "highest_NQR_line_MHz": 17.9}, "Ir": {"Vzz_1e21_V_per_m2": 5.44, "asymmetry": 0.0, "Vzz_axis": "along c", "isotope": "191Ir", "quadrupole_coupling_size_MHz": 107, "highest_NQR_line_MHz": 53.6}, "O": {"Vzz_1e21_V_per_m2": 5.78, "asymmetry": 0.38, "isotope": "17O", "quadrupole_coupling_size_MHz": 3.58, "highest_NQR_line_MHz": 1.05}}}, "structure": {"cell": {"a": 5.431, "c": 10.345}, "sites": [["Sr", "2b", 0, 0, 0], ["In", "2c", "1/3", "2/3", 0.25], ["Ir", "2d", "2/3", "1/3", 0.25], ["O", "12i", 0.0357, 0.3909, 0.6454]], "relaxed_in": "r²SCAN", "starting_structure": "a calculated one from the Alexandria database"}, "ground_state": {"method": "r²SCAN", "program": "dft", "energy_above_hull_meV_per_atom": 111, "magnetic_order": "ferromagnetic"}, "notes_on_the_results": {"notes": ["By Löwdin's projections in the DFT code, Ir's d orbitals hold 6.43 electrons, and dxy + dx²−y² − (dxz + dyz)/2 − dz² is +0.03, with z along the axis of Vzz. These counts move charge from anions to cations, so they compare only between sites with like neighbours, and to about 0.03 electron. A positive imbalance makes Vzz more positive, but uneven p orbitals, which aren't counted, often outweigh it.", "The gradient at Ir is less sure than the known error says.", "At Sr, In and O, a coarser mesh of k-points may change the gradient by up to a quarter, or by 0.04 × 10²¹ V/m² where it is small."]}, "run_times": {"this_property": ["r²SCAN single point with electric field gradients (18 atoms, 720 k-points, spin-polarised): 2.1 min on 16 vCPUs (Intel Xeon).", "r²SCAN single point with electric field gradients on a coarser k-mesh as a check (18 atoms, 384 k-points, spin-polarised): 66 s on 16 vCPUs (Intel Xeon).", "r²SCAN single point (18 atoms, 384 k-points, spin-polarised): 64 s on 16 vCPUs (AMD EPYC).", "Together these used 69 vCPU-minutes."]}}